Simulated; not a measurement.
{"series": "Ions by the loss of Br from CHBrIₙ, in the gas", "what_changes": "the number of I ligands, n", "about": "These values are gathered from the members' own records, and the series may have further members that aren't given here. A pair of members is compared in the methods that have both. The methods disagree on it if two put it in opposite orders, each by more than any stated margin, and it's otherwise too close to tell if one is within that margin. Signs are counted likewise. A percentage is null where the mean size is within the margin. Agreement between methods doesn't show that they're right.", "quantities": [{"quantity": "the threshold at 0 K of dissociative attachment, with the electron on what is lost, in eV", "methods_and_checks": ["A threshold is the least energy that an electron has to bring for the parts at rest, with no barrier or resonance calculated, and a negative one means that the step gives out energy. Single points in PySCF, in a triple-zeta basis with diffuse functions (quadruple zeta for CCSD(T)), on ωB97X-D3(BJ) structures, with a shared spin–orbit shift and, unless the value is vertical, zero-point energy. A member may never have been made. Each ion has the lowest form that any start reached. Other isomers weren't searched for, and may lie lower. Thresholds of attachment aren't checked against measurements."], "members": [{"member": "e⁻ + CHBr → CH + Br⁻", "note": "The methods disagree on the spin of CHBr: the triplet is lower in PBE0-D3(BJ), by up to 0.05 eV. The relaxed CHBr is taken as the singlet in every method. In the reference determinant of CCSD(T), CHBr is a mixture of spins (⟨S²⟩ is 0.43, against 0.00 for a pure singlet), which makes CCSD(T) less sure.", "ωB97M-V": 0.08, "PBE0-D3(BJ)": 0.18, "r²SCAN-D4": 0.34, "B2GP-PLYP-D3(BJ)": 0.01, "CCSD(T)": 0.01}, {"member": "e⁻ + CHBrI → CHI + Br⁻", "note": "The methods disagree on the spin of CHI: the triplet is lower in PBE0-D3(BJ) and r²SCAN-D4, by up to 0.25 eV. The relaxed CHI is taken as the singlet in every method. In the reference determinant of CCSD(T), CHI is a mixture of spins (⟨S²⟩ is 0.48, against 0.00 for a pure singlet), which makes CCSD(T) less sure.", "ωB97M-V": -0.23, "PBE0-D3(BJ)": 0.07, "r²SCAN-D4": 0.03, "B2GP-PLYP-D3(BJ)": -0.13, "CCSD(T)": -0.27}, {"member": "e⁻ + CHBrI2 → CHI2 + Br⁻", "ωB97M-V": -0.78, "PBE0-D3(BJ)": -0.83, "r²SCAN-D4": -0.99, "B2GP-PLYP-D3(BJ)": -0.75, "CCSD(T)": -0.81}], "agreement": {"margin": 0.05, "all methods": {"on_each_member's_sign": {"agree": 1, "disagree": 1, "too_close_to_tell": 1}, "on_each_pair's_order": {"agree": 3, "disagree": 0}}, "PBE0-D3(BJ) against ωB97M-V": {"on_each_member's_sign": {"agree": 2, "disagree": 1}, "on_each_pair's_order": {"agree": 3, "disagree": 0}, "mean_difference": 0.117, "mean_absolute_difference_as_percent_of_the_mean_size": 41.3, "mean_absolute_difference_in_changes_between_members_as_percent_of_their_mean_size": 40.7}, "r²SCAN-D4 against ωB97M-V": {"on_each_member's_sign": {"agree": 2, "disagree": 0, "too_close_to_tell": 1}, "on_each_pair's_order": {"agree": 3, "disagree": 0}, "mean_difference": 0.103, "mean_absolute_difference_as_percent_of_the_mean_size": 67.0, "mean_absolute_difference_in_changes_between_members_as_percent_of_their_mean_size": 54.7}, "B2GP-PLYP-D3(BJ) against ωB97M-V": {"on_each_member's_sign": {"agree": 2, "disagree": 0, "too_close_to_tell": 1}, "on_each_pair's_order": {"agree": 3, "disagree": 0}, "mean_difference": 0.02, "mean_absolute_difference_as_percent_of_the_mean_size": 18.3, "mean_absolute_difference_in_changes_between_members_as_percent_of_their_mean_size": 19.8}, "CCSD(T) against ωB97M-V": {"on_each_member's_sign": {"agree": 2, "disagree": 0, "too_close_to_tell": 1}, "on_each_pair's_order": {"agree": 3, "disagree": 0}, "mean_difference": -0.0467, "mean_absolute_difference_as_percent_of_the_mean_size": 12.8, "mean_absolute_difference_in_changes_between_members_as_percent_of_their_mean_size": 4.7}}}, {"quantity": "the threshold at 0 K of dissociative ionisation, in eV", "methods_and_checks": ["A threshold is the least energy that an electron has to bring for the parts at rest, with no barrier or resonance calculated, and a negative one means that the step gives out energy. Single points in PySCF, in a triple-zeta basis with diffuse functions (quadruple zeta for CCSD(T)), on ωB97X-D3(BJ) structures, with a shared spin–orbit shift and, unless the value is vertical, zero-point energy. A member may never have been made. Each ion has the lowest form that any start reached. Other isomers weren't searched for, and may lie lower. The check that follows covers only the members that are marked as within it. On 16 measured thresholds of dissociative ionisation (of halomethanes, three hydrides and three carbonyls), ωB97M-V is off by a mean of 0.25 eV (2.1%), which passes the limit of 3% that was set beforehand, as do its trends."], "members": [{"member": "e⁻ + CHBr → CH⁺ + Br + 2 e⁻", "note": "It's within the check. The methods disagree on the spin of CHBr: the triplet is lower in PBE0-D3(BJ), by up to 0.05 eV. The relaxed CHBr is taken as the singlet in every method. In the reference determinant of CCSD(T), CHBr is a mixture of spins (⟨S²⟩ is 0.43, against 0.00 for a pure singlet), which makes CCSD(T) less sure.", "ωB97M-V": 13.98, "PBE0-D3(BJ)": 14.43, "r²SCAN-D4": 14.61, "B2GP-PLYP-D3(BJ)": 14.02, "CCSD(T)": 13.86}, {"member": "e⁻ + CHBrI → CHI⁺ + Br + 2 e⁻", "ωB97M-V": 11.63, "PBE0-D3(BJ)": 11.8, "r²SCAN-D4": 11.75, "B2GP-PLYP-D3(BJ)": 11.56, "CCSD(T)": 11.51}, {"member": "e⁻ + CHBrI2 → CHI2⁺ + Br + 2 e⁻", "note": "It's within the check.", "ωB97M-V": 10.26, "PBE0-D3(BJ)": 10.25, "r²SCAN-D4": 10.14, "B2GP-PLYP-D3(BJ)": 10.16, "CCSD(T)": 10.19}], "agreement": {"margin": 0.05, "all methods": {"on_each_member's_sign": {"agree": 3, "disagree": 0}, "on_each_pair's_order": {"agree": 3, "disagree": 0}}, "PBE0-D3(BJ) against ωB97M-V": {"on_each_member's_sign": {"agree": 3, "disagree": 0}, "on_each_pair's_order": {"agree": 3, "disagree": 0}, "mean_difference": 0.203, "mean_absolute_difference_as_percent_of_the_mean_size": 1.8, "mean_absolute_difference_in_changes_between_members_as_percent_of_their_mean_size": 12.4}, "r²SCAN-D4 against ωB97M-V": {"on_each_member's_sign": {"agree": 3, "disagree": 0}, "on_each_pair's_order": {"agree": 3, "disagree": 0}, "mean_difference": 0.21, "mean_absolute_difference_as_percent_of_the_mean_size": 2.4, "mean_absolute_difference_in_changes_between_members_as_percent_of_their_mean_size": 20.2}, "B2GP-PLYP-D3(BJ) against ωB97M-V": {"on_each_member's_sign": {"agree": 3, "disagree": 0}, "on_each_pair's_order": {"agree": 3, "disagree": 0}, "mean_difference": -0.0433, "mean_absolute_difference_as_percent_of_the_mean_size": 0.6, "mean_absolute_difference_in_changes_between_members_as_percent_of_their_mean_size": 3.8}, "CCSD(T) against ωB97M-V": {"on_each_member's_sign": {"agree": 3, "disagree": 0}, "on_each_pair's_order": {"agree": 3, "disagree": 0}, "mean_difference": -0.103, "mean_absolute_difference_as_percent_of_the_mean_size": 0.9, "mean_absolute_difference_in_changes_between_members_as_percent_of_their_mean_size": 1.3}}}, {"quantity": "the threshold at 0 K of dissociative attachment, with the electron on what remains, in eV", "methods_and_checks": ["A threshold is the least energy that an electron has to bring for the parts at rest, with no barrier or resonance calculated, and a negative one means that the step gives out energy. Single points in PySCF, in a triple-zeta basis with diffuse functions (quadruple zeta for CCSD(T)), on ωB97X-D3(BJ) structures, with a shared spin–orbit shift and, unless the value is vertical, zero-point energy. A member may never have been made. Each ion has the lowest form that any start reached. Other isomers weren't searched for, and may lie lower. Thresholds of attachment aren't checked against measurements."], "members": [{"member": "e⁻ + CHBr → CH⁻ + Br", "note": "The methods disagree on the spin of CHBr: the triplet is lower in PBE0-D3(BJ), by up to 0.05 eV. The relaxed CHBr is taken as the singlet in every method. In the reference determinant of CCSD(T), CHBr is a mixture of spins (⟨S²⟩ is 0.43, against 0.00 for a pure singlet), which makes CCSD(T) less sure.", "ωB97M-V": 2.07, "PBE0-D3(BJ)": 2.05, "r²SCAN-D4": 2.14, "B2GP-PLYP-D3(BJ)": 2.05, "CCSD(T)": 2.07}, {"member": "e⁻ + CHBrI → CHI⁻ + Br", "ωB97M-V": 1.3, "PBE0-D3(BJ)": 1.49, "r²SCAN-D4": 1.42, "B2GP-PLYP-D3(BJ)": 1.39, "CCSD(T)": 1.28}, {"member": "e⁻ + CHBrI2 → CHI2⁻ + Br", "ωB97M-V": 0.55, "PBE0-D3(BJ)": 0.66, "r²SCAN-D4": 0.54, "B2GP-PLYP-D3(BJ)": 0.65, "CCSD(T)": 0.52}], "agreement": {"margin": 0.05, "all methods": {"on_each_member's_sign": {"agree": 3, "disagree": 0}, "on_each_pair's_order": {"agree": 3, "disagree": 0}}, "PBE0-D3(BJ) against ωB97M-V": {"on_each_member's_sign": {"agree": 3, "disagree": 0}, "on_each_pair's_order": {"agree": 3, "disagree": 0}, "mean_difference": 0.0933, "mean_absolute_difference_as_percent_of_the_mean_size": 8.2, "mean_absolute_difference_in_changes_between_members_as_percent_of_their_mean_size": 13.8}, "r²SCAN-D4 against ωB97M-V": {"on_each_member's_sign": {"agree": 3, "disagree": 0}, "on_each_pair's_order": {"agree": 3, "disagree": 0}, "mean_difference": 0.06, "mean_absolute_difference_as_percent_of_the_mean_size": 5.1, "mean_absolute_difference_in_changes_between_members_as_percent_of_their_mean_size": 8.6}, "B2GP-PLYP-D3(BJ) against ωB97M-V": {"on_each_member's_sign": {"agree": 3, "disagree": 0}, "on_each_pair's_order": {"agree": 3, "disagree": 0}, "mean_difference": 0.0567, "mean_absolute_difference_as_percent_of_the_mean_size": 5.4, "mean_absolute_difference_in_changes_between_members_as_percent_of_their_mean_size": 7.9}, "CCSD(T) against ωB97M-V": {"on_each_member's_sign": {"agree": 3, "disagree": 0}, "on_each_pair's_order": {"agree": 3, "disagree": 0}, "mean_difference": -0.0167, "mean_absolute_difference_as_percent_of_the_mean_size": 1.3, "mean_absolute_difference_in_changes_between_members_as_percent_of_their_mean_size": 2.0}}}]}